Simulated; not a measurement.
{"formula": "Co2Ge3S3", "space_group": "R-3", "property": "point defect", "of": {"defect": "Ge vacancy", "site": ["Ge", "18f", 0.0109, 0.8376, 0.3396]}, "method": {"name": "HSE06 supercell at one k-point, with the atoms held where r²SCAN left them after a search in PBEsol, and corrected for its size", "program": "VASP 6.6.1, with our DFT code for the band gap and the permittivities, and pydefect 0.10.1 for the correction", "known_error": "This sort of defect wasn't checked systematically, but donors' levels deeper than 0.1 eV were 0.3 eV from measured ones on average, and anion vacancies' 0.5 eV."}, "notes": ["Each charge's spin was chosen at a k-point that splits degenerate levels, and in PBEsol unless another came close there, so a higher one may be the true one.", "HSE06 may make the gap of a non-magnetic compound of Co far too wide, as it does pyrite's by over 1 eV, so levels may lie nearer one edge or both than is given."], "caution": "Some of these results are doubtful; see the notes after them.", "structure": {"cell": {"a": 11.304, "c": 13.877}, "sites": [["Co", "6c", 0, 0, 0.2447], ["Co", "18f", 0.0004, 0.4981, 0.7563], ["Ge", "18f", 0.0109, 0.8376, 0.3396], ["Ge", "18f", 0.0602, 0.4557, 0.6057], ["S", "18f", 0.0189, 0.8381, 0.8345], ["S", "18f", 0.0538, 0.4529, 0.1002]], "relaxed_in": "r²SCAN", "starting_structure": "a calculated one from the Materials Project"}, "values": {"host_band_gap_eV": 1.19}, "ground_state": {"method": "r²SCAN", "program": "our DFT code", "energy_above_hull_meV_per_atom": 0, "magnetic_order": "none"}, "notes_on_the_results": {"notes": ["Charges from +2 to −4 were calculated, in a supercell of 64 atoms whose images lie 11.3 Å apart. There, at one mean-value k-point, away from Γ, VASP relaxed 26 defect structures with PBEsol, and then, with r²SCAN, the best at each charge that the defect held. A relaxation stops, often at its first step in the second functional, once it is predicted to gain under 4 meV more in the first or 8 meV in the second, and that gain is counted. One that runs out of steps may have up to 50 meV left. The size correction (after Kumagai and Oba) uses a static permittivity of 22. Of two sites it is on the one that is lowest at a charge of 0, by 0.05 eV in PBEsol. Its other charges were started only there, and on another site its levels may differ.", "VASP then ran HSE06 on seven of the defect's structures and on the perfect cell, with the atoms held. Those are the states that were stable in r²SCAN or might become so, and the hybrid hasn't tested any other charge. The valence-band top is the perfect cell's highest level, moved by r²SCAN's step from its k-point to the true top, and the gap of 1.2 eV is HSE06's by our DFT code.", "In a hybrid, at least one of this crystal's defects came out stable throughout the gap with its spin spread over many atoms. So the host's own atoms probably take moments in any cell that has spin, which then lies far too low beside those that were run without it. No charge or level here is settled.", "As the Fermi level rises through the gap, the defect's charge seems to go from 0 to −1, then −2. (0/−1) isn't settled: at a charge of 0, a further hole may well be held like the one before it, but this method can't show by how much. (−1/−2) isn't settled, and came out 0.07 eV above the valence-band top and 1.12 eV below the conduction-band bottom. It isn't known whether the defect can turn positive.", "Counting from the valence-band top, the study from r²SCAN's energies, in the same gap, has (0/−1) not settled; (−1/−2) at 0.12 eV; (−2/−3) at 1.09 eV.", "At a charge of −1, with three unpaired electrons and 70% of the atoms' spin on three Co, its 2 nearest Co (at first 2.31 Å away) move about 0.05 Å outwards, and its 2 nearest S (at first 2.38 to 2.56 Å away) move by up to 0.4 Å outwards and 0.2 Å inwards. At a charge of −2, with two unpaired electrons and 77% of the atoms' spin on two Co, its 2 nearest Co (at first 2.31 Å away) move about 0.05 Å outwards, and its 2 nearest S (at first 2.38 to 2.56 Å away) move by up to 0.2 Å outwards and 0.1 Å inwards.", "These further numbers aren't settled. By HSE06's own states, at +1, 0, −1, −2, −3 and −4, (0/−1) lies 0.16 eV inside the valence band.", "The remaining notes are on the crystal's structure and ground state.", "At its size, the gap in r²SCAN is typically 20 to 40% too narrow, by our tests, and can be under half the real one."]}, "run_times": {"this_property": ["Our DFT code, r²SCAN single point (32 atoms, 3×3×3 k-mesh): 19 s on 4 vCPUs (Intel Xeon 6975P-C).", "Our DFT code, HSE06 single point with band energies (32 atoms, 32 k-points, bands at 1 k-point): 2.2 min on 32 vCPUs (AMD EPYC).", "Our DFT code, HSE06 single point (32 atoms, 32 k-points): 4.6 min on 16 vCPUs (AMD EPYC).", "Our DFT code, r²SCAN single point with band energies (32 atoms, 54 k-points, bands at 4 k-points): 10 s on 16 vCPUs (AMD EPYC).", "Our DFT code, r²SCAN DFPT Γ-point phonons, permittivity and Born charges with their ground state (32 atoms, 54 k-points, further k-points of its own for the field's response): 10 s on one H100 GPU.", "pydefect, finite-size charge corrections, 32 runs: 2 to 3 s each on 4 vCPUs (AMD EPYC), summing to 67 s.", "Its runs, timed or not, include those on the perfect crystal, and the semilocal search for the defect's structures."]}}